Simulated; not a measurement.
{"material": "amorphous SiO₂/largely crystalline HfO₂ with an oxide layer of 75% Ta and 25% Mg", "family": "dipole layers between amorphous silica and largely crystalline hafnia", "design": {"dopant": "Mg", "codopant": "Ta", "share": 75}, "added_cations_1e14_per_cm2": {"Mg": 1.81, "Ta": 5.44}, "method": "Learned potentials made this structure. NEP89 quenched the two films, and PET-MAD relaxed them, and then, with every mass set to 25 u, melted the middle of the stack at 5000 K, held it at 3200 K for 4.5 ps, cooled it to 1400 K in 9 ps and then to 100 K, and relaxed it. r²SCAN at 500 eV (PAW, Γ point, dipole correction) then relaxed it for up to 12 steps, towards 0.12 eV/Å. Atoms tagged 0 stayed where the potentials put them, and those tagged 2 moved as one body. The undoped stacks' and crystalline oxides' values were calculated beforehand in the DFT code, with the same PAW files. A threshold shift is the vacuum step of a blank, which is the same stack with a layer of HfO₂, less this stack's.", "check_against_measurements": "This method missed its check: for six elements, differences between mean shifts were 0.32 V off, where 0.25 was allowed and predicting no change gives 0.44. That supports a large change's direction, and not its size. The other quantities are unchecked.", "limits": "There is no silicon channel, gate metal or fixed charge, and the layer was put at the interface by hand. The potentials have no explicit long-range electrostatics. PET-MAD's energies favour large dipoles more than r²SCAN's do, so it probably exaggerates differences between layers. The slab's free faces can set its gap. The melt's height is fixed by an assumed volume for each oxide, which the added thickness mostly repeats.", "note": "This is one small glass. Its step scatters from glass to glass by 0.6 to 1.2 V, depending on the layer, so only the mean of many is a prediction. A state's shares are as the DFT code divides it among the atoms, and another division would give other shares.", "zero_of_the_shifts": "The blank only adds HfO₂ to HfO₂, which should shift nothing, yet its vacuum step lies 0.26 ± 0.05 V from that of the stack with no layer, for an unknown cause. So the zero of these shifts is unsure by about that much, and those from the blank were mostly more negative than the measured ones. This layer's mean shift is negative from the blank and positive from the stack with no layer, so the calculation doesn't show which way it moves a threshold.", "threshold_shift_of_all_cells_V": {"mean": -0.148, "standard_error": 0.067, "cells": 127, "mean_from_the_stack_with_no_layer": 0.116}, "r2SCAN": {"vacuum_step_hafnia_less_silica_eV": -1.567, "slab_gap_eV": 4.046, "highest_filled_state_shares": {"O": 0.94, "Si": 0.01, "Hf": 0.04, "Ta": 0.01, "Mg": 0.0}, "lowest_empty_state_shares": {"O": 0.42, "Si": 0.0, "Hf": 0.53, "Ta": 0.05, "Mg": 0.0}, "threshold_shift_V": -0.135, "largest_force_left_eV_per_angstrom": 0.118, "dopants": {"Mg": {"effective_coordination_number": 3.87, "oxygen_bond_angstrom": 2.003, "share_of_its_oxygens_on_Si": 0.38, "share_of_its_oxygens_on_Hf": 0.62}, "Ta": {"effective_coordination_number": 5.08, "oxygen_bond_angstrom": 1.944, "share_of_its_oxygens_on_Si": 0.35, "share_of_its_oxygens_on_Hf": 0.54}}, "Si_O_Si_bridges": 39, "oxygens_on_one_Si": 18, "O_O_bonds": 0}, "structure_from_the_learned_potentials": {"cell_angstrom": [10.5, 10.5, 29.0], "elements": "O O O O O Si Si Si Si O Si Si O O O O O O O O Si Si O O Si Si O O O O Si O O Si Si O O Si O O Si Si Si Si O Si O O O O O O Si Si O O O Si O O O O O Si O O O O O Si O O Hf O Hf Hf Hf Hf O O O O O O O O O O O Hf O O O O O O O O O O O O O O Hf Hf Hf O O O O O Hf Hf Hf O O O O O Hf Hf Hf Hf Hf Hf O Hf O Hf Hf O O O O O Hf Hf O O Hf O O O Ta Ta O Mg O O Ta O O Ta O O O Mg O O O O Ta Ta O O O O O", "tags": "0110100111100100111001010110001111000011111110111000011100000000001110012211112111212112212221211212122112122121212112121221222211221111212221121111111111111111111111111", "positions_angstrom": [[1.5, 6.109, 8.497], [8.987, 0.59, 9.704], [0.455, 0.99, 11.828], [9.453, 1.032, 5.17], [9.757, 3.308, 13.038], [4.208, 8.184, 6.175], [9.647, 2.476, 5.965], [8.586, 4.402, 12.982], [1.832, 0.562, 11.134], [4.444, 9.583, 10.82], [8.128, 4.4, 9.348], [3.072, 6.487, 8.364], [7.533, 4.379, 7.866], [7.096, 4.027, 12.39], [8.498, 3.562, 5.552], [2.8, 2.696, 7.489], [3.999, 2.918, 13.506], [5.371, 0.616, 13.095], [8.597, 8.096, 12.206], [9.347, 2.106, 7.528], [7.524, 4.675, 6.28], [3.702, 4.176, 14.448], [7.769, 8.031, 7.609], [2.947, 0.87, 12.259], [6.704, 9.218, 7.639], [10.455, 6.448, 8.786], [9.137, 5.509, 11.905], [3.265, 4.152, 5.405], [8.193, 6.123, 5.895], [9.105, 8.671, 5.369], [3.946, 1.279, 13.45], [4.676, 5.077, 11.651], [6.422, 0.94, 10.384], [6.059, 2.535, 16.797], [9.963, 10.041, 5.681], [0.976, 9.902, 5.162], [5.645, 8.907, 6.454], [2.952, 1.328, 8.354], [7.802, 9.329, 14.126], [5.037, 7.904, 14.128], [9.72, 7.009, 11.724], [3.217, 8.492, 10.768], [7.969, 1.432, 10.696], [6.301, 5.178, 11.556], [10.293, 7.247, 10.218], [2.338, 2.895, 5.932], [8.203, 1.173, 12.287], [3.422, 7.169, 9.826], [9.578, 5.107, 9.074], [3.351, 7.867, 7.528], [0.69, 3.065, 5.8], [9.98, 10.101, 7.304], [4.397, 5.188, 6.043], [5.321, 10.452, 9.748], [5.991, 9.154, 9.059], [6.296, 6.59, 12.414], [5.934, 4.643, 5.84], [2.359, 10.478, 5.777], [3.961, 5.355, 7.611], [3.424, 9.337, 5.355], [2.252, 0.192, 7.409], [2.692, 1.472, 5.182], [4.458, 0.77, 8.617], [8.807, 7.499, 6.502], [10.143, 7.243, 7.365], [4.354, 6.725, 5.428], [2.17, 1.42, 9.772], [8.183, 2.973, 10.123], [7.009, 5.32, 10.119], [9.003, 0.622, 8.085], [7.481, 0.161, 7.655], [1.916, 9.461, 10.675], [4.08, 5.122, 23.409], [5.23, 3.371, 23.834], [8.604, 9.038, 19.707], [2.539, 1.851, 16.407], [3.358, 9.098, 19.758], [0.961, 1.341, 19.138], [10.48, 3.381, 23.838], [1.597, 10.264, 20.22], [5.628, 5.363, 18.95], [6.584, 1.66, 18.134], [2.788, 3.378, 23.785], [8.286, 4.883, 14.484], [5.551, 5.122, 22.02], [0.971, 2.166, 14.798], [0.967, 2.929, 17.504], [5.55, 8.624, 22.018], [10.477, 10.38, 23.833], [6.86, 5.542, 15.72], [8.035, 10.378, 23.783], [8.077, 8.628, 21.826], [5.551, 1.625, 22.015], [7.68, 6.023, 17.642], [2.786, 10.375, 23.78], [2.874, 1.117, 18.387], [10.463, 5.415, 16.84], [2.83, 1.63, 21.826], [0.132, 7.917, 15.787], [2.828, 8.629, 21.821], [4.317, 7.306, 19.954], [5.228, 10.374, 23.83], [5.225, 6.872, 23.833], [4.674, 8.936, 17.922], [7.694, 5.046, 19.535], [1.416, 10.38, 22.308], [4.626, 1.721, 19.202], [8.079, 5.126, 21.828], [10.476, 6.877, 23.834], [7.228, 10.392, 20.19], [8.034, 6.881, 23.784], [1.014, 0.33, 17.049], [6.669, 3.374, 22.308], [7.998, 1.758, 19.662], [1.419, 3.381, 22.31], [9.578, 0.48, 19.318], [7.593, 8.529, 18.161], [8.08, 1.63, 21.827], [1.085, 3.101, 20.139], [8.038, 3.378, 23.785], [3.859, 5.238, 19.934], [4.078, 8.623, 23.406], [9.328, 8.627, 23.411], [0.444, 4.514, 18.77], [6.665, 6.874, 22.309], [9.332, 5.127, 23.412], [2.784, 6.879, 23.776], [4.084, 1.624, 23.409], [9.591, 6.061, 19.18], [7.038, 0.716, 14.2], [6.667, 10.376, 22.308], [0.3, 8.629, 22.021], [4.583, 0.028, 20.176], [9.061, 3.444, 19.108], [8.359, 7.191, 15.554], [2.159, 5.47, 19.031], [9.332, 1.63, 23.412], [5.919, 7.379, 18.552], [0.302, 1.633, 22.022], [2.829, 5.124, 21.824], [1.414, 6.878, 22.305], [6.782, 3.312, 20.249], [2.142, 8.315, 18.352], [0.3, 5.128, 22.019], [10.194, 1.498, 13.589], [4.761, 8.728, 15.951], [4.47, 2.45, 17.18], [0.684, 3.962, 15.693], [4.024, 3.304, 20.063], [5.903, 10.078, 15.661], [4.295, 6.453, 13.02], [0.178, 7.281, 13.031], [5.578, 7.04, 16.516], [9.505, 8.406, 14.129], [3.405, 0.857, 14.934], [5.1, 5.063, 14.64], [10.423, 9.974, 14.018], [6.715, 8.389, 12.828], [2.874, 5.39, 13.691], [6.247, 2.143, 15.285], [10.113, 8.485, 18.17], [7.178, 6.99, 20.207], [1.283, 8.995, 16.909], [9.359, 6.954, 17.242], [6.717, 3.983, 16.916], [2.755, 3.824, 15.708], [2.834, 8.858, 15.811], [3.238, 7.74, 12.208], [8.822, 1.405, 14.835]]}, "structure_after_r2SCAN": {"cell_angstrom": [10.5, 10.5, 29.0], "elements": "O O O O O Si Si Si Si O Si Si O O O O O O O O Si Si O O Si Si O O O O Si O O Si Si O O Si O O Si Si Si Si O Si O O O O O O Si Si O O O Si O O O O O Si O O O O O Si O O Hf O Hf Hf Hf Hf O O O O O O O O O O O Hf O O O O O O O O O O O O O O Hf Hf Hf O O O O O Hf Hf Hf O O O O O Hf Hf Hf Hf Hf Hf O Hf O Hf Hf O O O O O Hf Hf O O Hf O O O Ta Ta O Mg O O Ta O O Ta O O O Mg O O O O Ta Ta O O O O O", "tags": "0110100111100100111001010110001111000011111110111000011100000000001110012211112111212112212221211212122112122121212112121221222211221111212221121111111111111111111111111", "positions_angstrom": [[1.5, 6.109, 8.497], [9.011, 0.612, 9.699], [0.527, 1.075, 11.818], [9.453, 1.032, 5.17], [9.875, 3.396, 12.939], [4.208, 8.184, 6.175], [9.647, 2.476, 5.965], [8.74, 4.522, 12.937], [1.907, 0.635, 11.15], [4.475, 9.627, 10.819], [8.167, 4.44, 9.325], [3.072, 6.487, 8.364], [7.533, 4.379, 7.866], [7.229, 4.171, 12.385], [8.498, 3.562, 5.552], [2.8, 2.696, 7.489], [4.166, 3.076, 13.438], [5.509, 0.771, 13.029], [8.746, 8.244, 12.168], [9.347, 2.106, 7.528], [7.524, 4.675, 6.28], [3.925, 4.336, 14.398], [7.769, 8.031, 7.609], [3.038, 1.001, 12.249], [6.704, 9.218, 7.639], [10.472, 6.475, 8.776], [9.271, 5.641, 11.875], [3.265, 4.152, 5.405], [8.193, 6.123, 5.895], [9.105, 8.671, 5.369], [4.091, 1.434, 13.389], [4.815, 5.24, 11.624], [6.46, 0.968, 10.339], [6.347, 2.746, 16.696], [9.963, 10.041, 5.681], [0.976, 9.902, 5.162], [5.645, 8.907, 6.454], [2.952, 1.328, 8.354], [7.987, 9.512, 14.052], [5.237, 8.107, 14.042], [9.845, 7.138, 11.688], [3.241, 8.541, 10.766], [7.994, 1.485, 10.659], [6.44, 5.317, 11.544], [10.341, 7.344, 10.157], [2.338, 2.895, 5.932], [8.246, 1.27, 12.238], [3.401, 7.205, 9.828], [9.615, 5.13, 9.061], [3.351, 7.867, 7.528], [0.69, 3.065, 5.8], [9.98, 10.101, 7.304], [4.397, 5.188, 6.043], [5.347, 10.475, 9.737], [6.002, 9.157, 9.063], [6.461, 6.737, 12.382], [5.934, 4.643, 5.84], [2.359, 10.478, 5.777], [3.961, 5.355, 7.611], [3.424, 9.337, 5.355], [2.252, 0.192, 7.409], [2.692, 1.472, 5.182], [4.458, 0.77, 8.617], [8.807, 7.499, 6.502], [10.143, 7.243, 7.365], [4.354, 6.725, 5.428], [2.198, 1.466, 9.771], [8.195, 3.02, 10.097], [7.11, 5.427, 10.093], [9.003, 0.622, 8.085], [7.481, 0.161, 7.655], [1.954, 9.531, 10.714], [4.438, 5.402, 23.306], [5.588, 3.651, 23.731], [8.901, 9.29, 19.598], [2.821, 2.06, 16.379], [3.667, 9.374, 19.642], [1.264, 1.607, 19.083], [10.838, 3.66, 23.735], [1.922, 10.53, 20.142], [5.937, 5.637, 18.864], [6.907, 1.886, 18.022], [3.146, 3.658, 23.682], [8.501, 5.024, 14.442], [5.908, 5.402, 21.917], [1.186, 2.382, 14.754], [1.246, 3.163, 17.451], [5.907, 8.904, 21.914], [10.834, 10.659, 23.73], [7.098, 5.751, 15.653], [8.392, 10.658, 23.68], [8.434, 8.908, 21.723], [5.909, 1.905, 21.912], [7.955, 6.256, 17.54], [3.143, 10.655, 23.677], [3.179, 1.384, 18.357], [10.732, 5.642, 16.76], [3.187, 1.91, 21.722], [0.359, 8.128, 15.735], [3.185, 8.909, 21.718], [4.618, 7.575, 19.868], [5.585, 10.654, 23.727], [5.583, 7.152, 23.73], [4.94, 9.176, 17.825], [7.991, 5.304, 19.426], [1.773, 10.66, 22.204], [4.951, 1.984, 19.14], [8.436, 5.406, 21.725], [10.834, 7.156, 23.731], [7.548, 10.66, 20.084], [8.391, 7.161, 23.68], [1.319, 0.568, 17.004], [7.027, 3.654, 22.205], [8.321, 2.019, 19.543], [1.776, 3.661, 22.206], [9.896, 0.741, 19.232], [7.915, 8.75, 18.039], [8.438, 1.91, 21.724], [1.397, 3.386, 20.058], [8.395, 3.658, 23.682], [4.16, 5.511, 19.827], [4.436, 8.903, 23.303], [9.686, 8.907, 23.308], [0.744, 4.77, 18.686], [7.022, 7.154, 22.206], [9.689, 5.406, 23.309], [3.142, 7.159, 23.673], [4.441, 1.904, 23.306], [9.886, 6.325, 19.081], [7.212, 0.904, 14.102], [7.024, 10.655, 22.205], [0.657, 8.909, 21.918], [4.917, 0.277, 20.083], [9.365, 3.719, 19.007], [8.609, 7.383, 15.454], [2.456, 5.74, 18.929], [9.69, 1.909, 23.309], [6.214, 7.642, 18.454], [0.659, 1.913, 21.918], [3.187, 5.404, 21.72], [1.772, 7.158, 22.202], [7.092, 3.562, 20.139], [2.411, 8.574, 18.276], [0.657, 5.408, 21.916], [10.405, 1.652, 13.606], [4.983, 8.942, 15.858], [4.769, 2.64, 17.099], [0.952, 4.173, 15.641], [4.338, 3.586, 19.961], [6.104, 10.311, 15.581], [4.458, 6.608, 12.993], [0.336, 7.435, 12.959], [5.84, 7.274, 16.431], [9.681, 8.578, 14.063], [3.6, 1.03, 14.894], [5.31, 5.243, 14.586], [10.638, 10.143, 14.042], [6.876, 8.562, 12.774], [3.052, 5.528, 13.671], [6.498, 2.394, 15.168], [10.401, 8.733, 18.102], [7.502, 7.28, 20.1], [1.527, 9.229, 16.834], [9.64, 7.194, 17.166], [6.966, 4.209, 16.858], [3.019, 4.005, 15.687], [3.063, 9.035, 15.729], [3.306, 7.828, 12.22], [9.008, 1.551, 14.807]]}, "run_times": ["melt and quench of 2 cells with the learned potential PET-MAD, 64 runs (169 atoms): 2,224 to 4,476 s each on 4 vCPUs (AMD EPYC, Intel Xeon).", "r²SCAN relaxation, 128 runs (169 atoms): 119 to 1,225 s each on 16 vCPUs (AMD EPYC, Intel Xeon).", "HSE06 single point, 4 runs (169 atoms): 440 to 830 s each on 16 vCPUs (AMD EPYC, Intel Xeon)."]}